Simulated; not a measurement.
{"formula": "BaScV2O8", "space_group": "P-3m1", "property": "magnetic ground state among collinear orders", "method": {"name": "r²SCAN", "program": "dft", "known_error": "On oxides and halides that come out as metals without a U in our tests, it told rightly whether a magnet has a net moment or is an antiferromagnet in 25 of 44, and gave moments to 32 of 38 that have no magnetic order. Its competing phases and elements may have used any of our builds. Put on one zero, their energies agreed within 0.13 meV per atom in nine of ten, but about one magnetic run in fifty ended in another state."}, "notes": ["The moments are spins alone, and a site's is that within a sphere whose radius is about 0.4 of its atom's shortest bond.", "A label such as O1 counts that element's sites, in the structure's order.", "r²SCAN can give a metal moments that are too large, or that the real one lacks, and can choose the wrong order."], "caution": "Some of these results are doubtful; see the notes after them.", "values": {"magnetic_order": "ferromagnetic", "kind_of_order_is_decided_in_this_method": false, "net_moment_μB_per_formula_unit": 1.0, "magnetisation_T": 0.059, "site_moments_μB": {"V": -0.06, "O1": 0.09, "O2": 0.14}, "spin_polarisation_at_fermi_level_percent": -100, "whole_band_gap_of_the_insulating_spin_eV": 4.11, "list_of_orders": [{"order": "parallel spins", "energy_meV_per_magnetic_atom": 0}, {"order": "no moments", "energy_meV_per_magnetic_atom": 7.8}]}, "structure": {"cell": {"a": 5.589, "c": 7.33}, "sites": [["Ba", "1a", 0, 0, 0], ["Sc", "1b", 0, 0, 0.5], ["V", "2d", "1/3", "2/3", 0.2447], ["O", "2d", "1/3", "2/3", 0.0183], ["O", "6i", 0.1647, 0.8353, 0.3183]], "relaxed_in": "r²SCAN", "starting_structure": "a calculated one from the Alexandria database"}, "ground_state": {"method": "r²SCAN", "program": "dft", "energy_above_hull_meV_per_atom": 123}, "notes_on_the_results": {"notes": ["By their coarse meshes of k-points, the list's energies can be several meV off.", "The polarisation is averaged over about 0.1 eV, and is negative since it favours the minority spin.", "The magnetic order is undecided, since a rougher run with opposed spins, which are slight within the atomic spheres, ended near or below parallel spins and wasn't followed up. The values are for the lowest of the other states.", "No state is clearly lower than this one, of those found from seven collinear starts. The list's distances and energies, per O, are from rougher runs with fewer k-points, on the structure relaxed from parallel spins. With the two compared states relaxed and with the full k-points, the best other state lies 7.7 meV per O higher. One rougher run, whose opposed spins are slight within the atomic spheres, ended 1.3 meV per O above parallel spins, and isn't counted among the other states. So parallel spins may lead by less or not at all.", "The ground state's Fermi level lies about 0.4 eV below a gap of about 3.4 eV, with 1 hole between them for every 12 atoms. It is a half-metal, with its gap in the majority spin. The crystal's carriers and moments are those of holes in its anions' p bands. A functional without exact exchange spreads such holes too far, and so can a hybrid on the same symmetric structure. A real crystal would probably trap them, on single anions or in bonds between two, and not be a magnetic metal."]}}